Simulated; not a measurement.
{"formula": "C2H10F7N2Ta", "space_group": "C2/c", "property": "effective masses", "method": {"name": "r²SCAN+rVV10 without spin–orbit coupling or phonons, as the bare bands' conductivity masses, averaged over each edge's carriers at 300 K", "program": "The DFT code and BoltzTraP2 26.3.1"}, "notes": ["A carrier's mass is the harmonic mean over directions.", "The distance to the next band is the least at one k-point, among the states within 0.1 eV of the edge.", "A density-of-states mass gives the effective density of states at 300 K, and can lie under the conductivity mass where a band isn't parabolic.", "Spin–orbit coupling on its heavy atoms can change the masses markedly.", "Values are capped at 50 mₑ. A heavier mass is only rough, and the interpolation's noise can make it far too light.", "Coordinates of k are in the reciprocal axes of the conventional cell.", "The remaining notes are on the crystal's structure and ground state.", "In a crystal of molecules, the gap in r²SCAN+rVV10 was typically 35 to 45% narrower than by G₀W₀ in our tests.", "With spin–orbit coupling a gap in r²SCAN+rVV10 is usually too narrow, so it needn't be nearer the real one than the gap without."], "caution": "Some of these results are doubtful; see the notes after them.", "values": {"electron_mass_mₑ": "over 50", "electron_masses_by_direction_mₑ": {"along a": 40, "along b": "over 50", "normal to the ab plane": "over 50"}, "electron_density_of_states_mass_mₑ": 31, "effective_density_of_conduction_states_at_300_K_per_cm3": 4.2e+21, "conduction_bottom_at": "Γ", "distance_to_the_next_conduction_band_eV": 0.0, "hole_mass_mₑ": 12, "hole_masses_by_direction_mₑ": {"at 9° from [101]": 7.1, "along b": 16, "at 19° from [10−1]": 23}, "hole_density_of_states_mass_mₑ": 9.4, "effective_density_of_valence_states_at_300_K_per_cm3": 7.2e+20, "valence_top_at": "zone-boundary point k = (1, 0, 0)", "distance_to_the_next_valence_band_eV": 0.0}, "structure": {"cell": {"a": 9.697, "b": 7.565, "c": 11.463, "beta": 107.13}, "sites": [["N", "8f", 0.1617, 0.0102, 0.4425], ["H", "8f", 0.1095, 0.1277, 0.0819], ["H", "8f", 0.113, 0.1056, 0.5973], ["H", "8f", 0.124, 0.0819, 0.8743], ["H", "8f", 0.149, 0.1326, 0.4017], ["H", "8f", 0.2695, 0.0139, 0.9844], ["Ta", "4e", 0, 0.5498, 0.25], ["C", "8f", 0.0801, 0.0033, 0.0329], ["F", "4e", 0, 0.8166, 0.25], ["F", "8f", 0.0902, 0.3426, 0.3461], ["F", "8f", 0.0881, 0.3668, 0.9196], ["F", "8f", 0.1781, 0.4319, 0.7113]], "relaxed_in": "r²SCAN+rVV10", "starting_structure": "a measured one from the Crystallography Open Database"}, "ground_state": {"method": "r²SCAN+rVV10", "program": "dft", "energy_above_hull_meV_per_atom": 0, "magnetic_order": "none"}, "notes_on_the_results": {"notes": ["Electrons, whose edge lies at Γ: 39.6 mₑ along a, 63 along b and 340 normal to the ab plane, with a harmonic mean of 68. Their density-of-states mass, with all bands and valleys, is 30.6 mₑ. At the edge's own wavevector, the next band lies 0.01 eV higher. Among the states within 0.1 eV of the edge, that vertical distance falls to zero.", "With spin–orbit coupling the conduction bottom is at a point near k = (0.17, 0, 0.17), so the electrons' masses may differ from these."], "on_the_method": {"known_error": "We have no test on crystals of molecules or on bands as narrow as its electrons' and holes', whose masses depend strongly on the functional, and whose real carriers often hop as small polarons."}}, "run_times": {"this_property": ["r²SCAN+rVV10 single point with band energies, 5 runs (44 atoms, 24 k-points): from 6 s (bands at 5 k-points) to 72 s (bands at 320 k-points) on 16 vCPUs (Intel Xeon), summing to 3.4 min.", "BoltzTraP2, band interpolation and Boltzmann transport (44 atoms, 7 bands, 230 irreducible k-points): 4 s on 4 vCPUs (AMD EPYC).", "Together these used 55 vCPU-minutes."]}}